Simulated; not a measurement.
{"formula": "HfVCo4", "space_group": "F-43m", "property": "optical response and colour of a metal", "method": {"name": "r²SCAN", "program": "dft", "known_error": "In our tests on 21 metals, its reflectance near 633 nm missed the measured one by 4 percentage points in the median, but by 19 to 28 in copper, TiN and AuAl₂, and in an earlier test by 38 in VN."}, "notes": ["The spectrum is that of independent particles, without local fields or spin–orbit coupling. The free electrons' damping isn't calculated, but taken as 0.1 eV. The transitions between bands are smeared by 0.1 eV, and their lifetimes, which would smooth peaks and dips, are left out.", "A reflectance is a flat surface's at normal incidence, and the colour is that of its mirror reflection in daylight. They and ε are means over polarisations. The film is free-standing and has that mean ε, and the sunlight is AM1.5G. The sphere is far smaller than the wavelength, and a value for a range is a mean over photon energy.", "These are the figures of the magnetic order that is given, and can change much with that order. The plasma energy and colour can be far off if the moments are false.", "The lowest plasmon is taken as the first energy at which ε₁ rises through zero with an ε₂ under 2, or under 5 if that zero is sharp. The strongest peak of energy loss can lie far higher. Over 8 eV ε₁ often grazes zero, so the plasmon can be many eV wide, and another zero could have counted. Its energy hasn't been tested against measurement.", "The remaining notes are on the crystal's structure and ground state.", "r²SCAN puts the magnetic metals Cr, Fe and Co too low in energy beside many of their compounds, so one that has been made can seem unstable, most of all where that element is among its competing phases.", "r²SCAN can give a metal moments that are too large, or that the real one lacks, and can choose the wrong order."], "structure": {"cell": {"a": 6.757}, "sites": [["Hf", "4a", 0, 0, 0], ["V", "4c", 0.25, 0.25, 0.25], ["Co", "16e", 0.6245, 0.6245, 0.6245]], "relaxed_in": "r²SCAN", "starting_structure": "a calculated one from the Alexandria database"}, "values": {"unscreened_plasma_energy_of_free_electrons_eV": 3.0, "lowest_plasmon_eV": 9.52, "interband_onset_eV": null, "reflectance_percent": {"450 nm": 60, "550 nm": 59, "633 nm": 62, "650 nm": 63}, "permittivity_at_633_nm": {"ε1": -5.6, "ε2": 26}, "interband_ε2": {"0.5 eV": 91, "0.75 eV": 73, "1 eV": 61, "1.25 eV": 55, "1.5 eV": 33, "2 eV": 25, "3 eV": 15, "5 eV": 8.4}, "plasmonic_quality_−ε1/ε2_at_633_nm": 0.22, "colour_CIELAB": {"L*": 81, "a*": 3, "b*": 0, "C*": 3}, "sunlight_absorbed_by_an_opaque_piece_percent": 36, "daylight_through_a_10_nm_film_percent": 19, "absorption_of_a_small_sphere_in_water_um2_per_um3": {"400 to 700 nm": 13, "700 to 1350 nm": 3.5}, "mean_interband_ε2_from_800_to_2500_nm": 61}, "ground_state": {"method": "r²SCAN", "program": "dft", "energy_above_hull_meV_per_atom": 79, "magnetic_order": "ferromagnetic"}, "notes_on_the_results": {"notes": ["The mean ε₁ first rises through zero at 0.27 eV, but with an ε₂ of 146 that is too damped to count as a plasmon. The lowest zero that is sharp, or has little loss, is the plasmon at 9.52 eV.", "The mean ε₂ of the transitions between bands is already over 1 at 0.3 eV, the lowest energy that is looked at, so no onset is given. A clear window, in which it stays under 1 just above the plasmon, is looked for only where the plasmon lies under 5 eV.", "The absorption of a small sphere of it in water has no strong, clear peak between 0.5 and 5 eV, but rises to 64 μm² per μm³ by 5 eV. The sphere's plasmon needs ε₁ near −3.5 and a small ε₂."]}, "run_times": {"this_property": ["r²SCAN single point with independent-particle optics (6 atoms, 11×11×11 k-mesh, 113 bands, k·p interpolation between the k-points, spin-polarised): 3.1 min on 4 vCPUs (Intel Xeon)."]}}